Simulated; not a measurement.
{"property": "formation energy and charge levels of a defect in a 2D semiconductor or insulator", "host": "monolayer SnSe₂ (1T)", "formula": "SnSe2", "defect": "an adatom of Sn", "symbol": "Sn_ad", "series": ["Adatoms on monolayer SnSe₂, with what is put in changing", "Monolayers with Sn as an adatom, with the host changing"], "method": "Plane-wave PAW DFT in our DFT code, on a free-standing monolayer that repeats only in its plane, with no symmetry and no vibrations. r²SCAN+rVV10 made 102 rough relaxations in a cell of 36 sites at one k-point, from different sites, remade bonds, random moves and net spins, and from the lowest neutral shapes among 120 relaxations in the learned potential PET-MAD and in another. r²SCAN+rVV10 relaxed the lowest few at each charge in the main cell of 108 sites at Γ, and HSE06, which has no dispersion here, relaxed the lowest few of those, and each charge's shape at the next. r²SCAN+rVV10 also tried HSE06's lowest. rev-vdW-DF2 relaxed only r²SCAN+rVV10's lowest, or failing that HSE06's. Each of these three functionals has its own lattice, which is held. Forces were brought under 0.025 eV/Å. The charges from −2 to +2 were tried. The screened hybrid is a single point on HSE06's structure. It is r²SCAN with a share of exact exchange that follows the sheet's calculated screening, from 10% at short range to 100% at long range. Spin–orbit coupling is only in the values that name it, which are single points with any moment along the normal. Each listed charge's lowest state in the main cell was tested by our DFT code's search for lower electronic states. A charged cell is corrected to a lone defect by our own form of the dielectric-slab correction (after Komsa and others, Phys. Rev. X 4, 031044), with r²SCAN+rVV10's static polarisabilities and the far atoms' potentials.", "lab_check_and_known_error": "This kind missed its lab check for levels, sites and ionisation energies, and passed it for the type of doping. The levels were measured by tunnelling in Mo and W dichalcogenides on substrates, while these sheets are free, and are themselves uncertain by 0.1 to 0.35 eV. With spin–orbit shifts added, HSE06's one-electron levels missed 21 measured depths by 0.30 eV on average (14% of the gap, against a mark of 10%), mostly by being shallower, and ordered 87% of clearly different pairs rightly. Its charge transition levels missed 12 by 0.29 eV (15%), the screened hybrid's by 0.27 (14%), and both ordered only 55% rightly. HSE06 had the measured type of doping in 24 of 26 cases, and the site, shape or spin in 10 of 14, some of them measured on thicker crystals, and two hosts' ionisation energies missed by 3% on average. Before doubtful measurements were set aside those were 25 of 29, 10 of 15 and, for three hosts, 6%. No formation energy was checked against a measurement. In r²SCAN+rVV10, and mostly in Mo and W dichalcogenides, a cell about twice as large moved formation energies and levels by 0.02 eV on average (under 1% of the mean energy or gap), though a shallow carrier's can move by 0.2. In that functional VASP repeated 49 formation energies to 0.02 eV on average (0.7% of their mean size), and 99 levels to under 0.01 eV (0.3% of the gap). In 59 cases from across this kind, a search with three times the starts found an HSE06 state that was over 0.1 eV lower (4% of a typical gap) at 10 of 195 charges, by up to 0.85 eV, though at none in a Mo or W dichalcogenide.", "definitions": "A defect counts as named while its guests stay near their sites and no other atom leaves its own by most of a bond. Other defects of the same atoms, such as swaps, weren't searched in full. Charge transition levels are thermodynamic, between the lowest shapes and spins found at each charge, and include the weakly screened energy of charging a sheet in vacuum. Of the band gaps, only the screened hybrid's and G₀W₀'s have that energy too, so a level just beyond another method's edge (a negative depth) can be inside a free sheet's gap. The screened hybrid's depths can be a few tenths of an eV too large, as its gap is mostly wider than G₀W₀'s and lacks spin–orbit coupling. A substrate or a dielectric would narrow the gap, and make donors and acceptors shallower. A carrier spreads over the cell if its mean weight on the outer half of the atoms is over 60% of that on all. A charge that is only such a carrier isn't counted, and a method that doesn't hold a charge has no value for its levels. A defect that is positive at mid-gap acts as a donor, and one that is negative as an acceptor, while a neutral one may still be a deep trap. There two charges are given where a level lies within 0.1 eV, and a neutral defect's spread carrier counts as given up. The screening length is 2π times the in-plane polarisability. One-electron levels are Kohn–Sham eigenvalues above that method's valence band, aligned by the far atoms with no charge correction. They're among the ten bands on either side of the last filled one, less those that spread over the cell. Without spin or spin–orbit coupling each holds two electrons. HSE06's solid reservoirs have r²SCAN+rVV10's cells, which are scaled to its own minimum unless they hold layers, chains or molecules. In a limit that is rich in one of the host's elements, the monolayer sets the other's, and no further compound is considered. A method in which the monolayer is unstable against its elements has no such limits. Heights count from the bent sheet, and nearest atoms are in Å from the defect's middle, with z along the normal. Moments are Hirshfeld's. A small v is a vacancy.", "notes": ["At the charge -1, r²SCAN+rVV10 didn't hold a further electron at the defect.", "At the charge -2, r²SCAN+rVV10 didn't hold a further electron at the defect."], "host_values": {"lattice_constants_Å": {"HSE06": [3.823], "r²SCAN+rVV10": [3.815], "rev-vdW-DF2": [3.848]}, "bonds_in_HSE06_Å": {"Sn–Se": [2.7]}, "band_gap_eV": {"HSE06": 1.52, "screened hybrid": 2.36, "r²SCAN+rVV10": 1.1, "rev-vdW-DF2": 0.71, "r²SCAN+rVV10 with spin–orbit coupling": 1.08, "G₀W₀ from r²SCAN, on HSE06's structure": 2.19}, "valence_band_from_the_vacuum_eV": {"HSE06": -6.58, "screened hybrid": -7.05, "r²SCAN+rVV10": -6.34, "rev-vdW-DF2": -6.17, "r²SCAN+rVV10 with spin–orbit coupling": -6.29}, "static_screening_length_in_r²SCAN+rVV10_Å": 57.8, "carriers_trapped_by_the_perfect_sheet": {"about": "In the same cells and methods, the sheet with no defect was searched for a pair of holes or of electrons that traps itself, from joined atoms and broken bonds, and in HSE06 for a single carrier, from a few distortions. A positive depth means that they are lower trapped than in the band, and a negative one that the state is metastable. No barrier to trapping was calculated, and none of this was checked against a measurement.", "states": [{"carriers": "two holes", "structure_in_HSE06": "Of the host's atoms, these have drawn together: Se–Se from 3.82 to 2.39 Å. Of the host's atoms, these have drawn apart: Se–Sn from 2.70 to 3.85 Å (×2). The sheet bends by 0.2 Å across the cell.", "transition": "(+2/0)", "above_the_valence_band_eV": {"HSE06": -0.08, "screened hybrid": 0.24, "r²SCAN+rVV10": -0.44}}]}, "formation_energy_eV_per_formula_unit": {"HSE06": -1.22, "r²SCAN+rVV10": -1.11, "rev-vdW-DF2": -0.81}}, "formation_energy_when_neutral_eV": {"caution": "Some of these results are doubtful; see the notes after them.", "from α-Sn": {"HSE06": 0.45, "r²SCAN+rVV10": 0.32, "rev-vdW-DF2": -0.3}, "Sn-rich": {"HSE06": 0.45, "r²SCAN+rVV10": 0.32, "rev-vdW-DF2": -0.3}, "Se-rich": {"HSE06": 1.66, "r²SCAN+rVV10": 1.43, "rev-vdW-DF2": 0.51}, "notes_on_the_results": {"caution": ["The defect overlaps its images, so this value depends on the cell's size. In r²SCAN+rVV10 it moves by +0.34 eV from Γ to the zone's boundary. In r²SCAN+rVV10 and rev-vdW-DF2 a carrier spreads over the cell, unlike in HSE06."]}}, "energy_released_as_the_free_neutral_atom_joins_the_sheet_eV": {"HSE06": 2.71, "r²SCAN+rVV10": 3.14, "rev-vdW-DF2": 3.59}, "charge_with_the_Fermi_level_at_mid_gap": {"HSE06": "+1", "screened hybrid": "+1", "r²SCAN+rVV10": "+1", "rev-vdW-DF2": "+1"}, "charges_stable_within_the_gap": {"HSE06": [2, 1, 0], "screened hybrid": [2, 1, 0]}, "charge_transition_levels": [{"transition": "(+2/+1)", "caution": "Some of these results are doubtful; see the notes after them.", "from_the_vacuum_eV": {"HSE06": -6.03, "screened hybrid": -6.07, "r²SCAN+rVV10": -6.18, "rev-vdW-DF2": -6.37, "r²SCAN+rVV10 with spin–orbit coupling": -6.17}, "above_the_valence_band_eV": {"HSE06": 0.55, "screened hybrid": 0.98, "r²SCAN+rVV10": 0.16, "rev-vdW-DF2": -0.2, "r²SCAN+rVV10 with spin–orbit coupling": 0.12}, "below_the_conduction_band_eV": {"HSE06": 0.97, "screened hybrid": 1.38, "r²SCAN+rVV10": 0.95, "rev-vdW-DF2": 0.91, "r²SCAN+rVV10 with spin–orbit coupling": 0.95}, "notes_on_the_results": {"caution": ["The defect overlaps its images, so this value depends on the cell's size. In r²SCAN+rVV10 it moves by +0.12 eV from Γ to the zone's boundary. In r²SCAN+rVV10, rev-vdW-DF2 and r²SCAN+rVV10 with spin–orbit coupling a carrier spreads over the cell, unlike in HSE06."]}}, {"transition": "(+1/0)", "caution": "Some of these results are doubtful; see the notes after them.", "from_the_vacuum_eV": {"HSE06": -5.55, "screened hybrid": -5.57, "r²SCAN+rVV10": -5.69, "rev-vdW-DF2": -5.88, "r²SCAN+rVV10 with spin–orbit coupling": -5.67}, "above_the_valence_band_eV": {"HSE06": 1.03, "screened hybrid": 1.47, "r²SCAN+rVV10": 0.65, "rev-vdW-DF2": 0.29, "r²SCAN+rVV10 with spin–orbit coupling": 0.62}, "below_the_conduction_band_eV": {"HSE06": 0.5, "screened hybrid": 0.89, "r²SCAN+rVV10": 0.45, "rev-vdW-DF2": 0.42, "r²SCAN+rVV10 with spin–orbit coupling": 0.45}, "notes_on_the_results": {"caution": ["The defect overlaps its images, so this value depends on the cell's size. In r²SCAN+rVV10 it moves by +0.20 eV from Γ to the zone's boundary. In r²SCAN+rVV10, rev-vdW-DF2 and r²SCAN+rVV10 with spin–orbit coupling a carrier spreads over the cell, unlike in HSE06."]}}], "agreement_of_the_methods": "HSE06, r²SCAN+rVV10 and rev-vdW-DF2 disagree on the sign of the formation energy from the elements, and span 0.75 eV, or 167% of the largest. HSE06, screened hybrid, r²SCAN+rVV10 and rev-vdW-DF2 agree on its charge at mid-gap. From the vacuum, the 4 functionals' (+2/+1) levels span 0.34 eV, or 22% of HSE06's gap. From the vacuum, the 4 functionals' (+1/0) levels span 0.33 eV, or 22% of HSE06's gap.", "states": [{"charge": 2, "method": "HSE06", "net_spin_μB": 0, "structure": "One Sn lies 1.79 Å beyond the sheet's outer plane of atoms, in line with a site of Se on the sheet's far side along the normal, with 3 Se at 2.75 Å.", "Bader_charges_e": ["Sn +1.02"], "one_electron_levels_in_the_gap_eV": {"HSE06": [], "r²SCAN+rVV10 with spin–orbit coupling": []}, "charge_correction_eV": 2.37, "nearest_atoms": ["Sn 0.00 0.00 3.47", "Se 1.89 1.09 1.79", "Se 0.00 -2.18 1.79", "Se -1.89 1.09 1.79", "Sn 1.93 -1.11 0.17", "Sn 0.00 2.23 0.17", "Sn -1.93 -1.11 0.17"]}, {"charge": 1, "method": "HSE06", "net_spin_μB": 1, "structure": "One Sn lies 1.75 Å beyond the sheet's outer plane of atoms, in line with a site of Se on the sheet's far side along the normal, with 3 Se at 2.73 Å.", "Bader_charges_e": ["Sn +0.97"], "one_electron_levels_in_the_gap_eV": {"HSE06": ["1.22: up, filled, 64% on Se, 36% on Sn"], "r²SCAN+rVV10 with spin–orbit coupling": []}, "charge_correction_eV": 0.65, "nearest_atoms": ["Sn 0.00 0.00 3.38", "Se 1.89 1.09 1.73", "Se 0.00 -2.18 1.73", "Se -1.89 1.09 1.73", "Sn 0.00 2.24 0.10", "Sn 1.94 -1.12 0.10", "Sn -1.94 -1.12 0.10"]}, {"charge": 0, "method": "HSE06", "net_spin_μB": 0, "structure": "One Sn lies 1.73 Å beyond the sheet's outer plane of atoms, in line with a site of Se on the sheet's far side along the normal, with 3 Se at 2.72 Å.", "Bader_charges_e": ["Sn +0.91"], "one_electron_levels_in_the_gap_eV": {"HSE06": ["1.18: filled, 64% on Se, 36% on Sn"], "r²SCAN+rVV10 with spin–orbit coupling": []}, "nearest_atoms": ["Sn 0.00 0.00 3.34", "Se 1.88 1.09 1.70", "Se 0.00 -2.17 1.70", "Se -1.88 1.09 1.70", "Sn 0.00 2.25 0.07", "Sn 1.95 -1.12 0.07", "Sn -1.95 -1.12 0.07"], "next_states_found": [{"higher_by_eV": {"HSE06": 0.08}, "net_spin_μB": 0, "structure": "One Sn lies 1.06 Å beyond the sheet's outer plane of atoms, in line with a site of Sn along the normal, with 3 Se at 2.84 Å and 1 Sn at 2.93 Å. Of the host's atoms, these have drawn apart: Se–Sn from 2.70 to 3.42 Å (×3)."}, {"higher_by_eV": {"HSE06": 0.15}, "net_spin_μB": 2, "structure": "One Sn lies 1.72 Å beyond the sheet's outer plane of atoms, in line with a site of Se on the sheet's far side along the normal, with 3 Se at 2.72 Å."}]}], "lowest_neutral_shapes_of_the_search": [{"method": "r²SCAN+rVV10, roughly, in the small cell", "above_the_lowest_eV": 0.0, "net_spin_μB": 0, "structure": "One Sn lies 1.07 Å beyond the sheet's outer plane of atoms, in line with a site of Sn along the normal, with 3 Se at 2.82 Å and 1 Sn at 2.94 Å. Of the host's atoms, these have drawn apart: Se–Sn from 2.71 to 3.40 Å and Se–Sn from 2.71 to 3.42 Å (×2)."}, {"method": "r²SCAN+rVV10, roughly, in the small cell", "above_the_lowest_eV": 0.07, "net_spin_μB": 0, "structure": "One Sn lies 1.51 Å beyond the sheet's outer plane of atoms, in line with a site of Sn along the normal, with 3 Se at 2.75 Å. Of the host's atoms, these have drawn apart: Se–Sn from 2.71 to 3.17 Å and Se–Sn from 2.71 to 3.21 Å (×2)."}, {"method": "r²SCAN+rVV10, roughly, in the small cell", "above_the_lowest_eV": 0.07, "net_spin_μB": 0, "structure": "One Sn lies 1.73 Å beyond the sheet's outer plane of atoms, in line with a site of Se on the sheet's far side along the normal, with 3 Se at 2.72 Å."}, {"method": "r²SCAN+rVV10, roughly, in the small cell", "above_the_lowest_eV": 0.3, "net_spin_μB": 2, "structure": "One Sn lies 1.70 Å beyond the sheet's outer plane of atoms, in line with a site of Sn along the normal, with 3 Se at 2.68 and 2.77 (×2) Å."}], "run_times": ["r²SCAN+rVV10 single point in our DFT code (36 atoms): 18 s on 4 vCPUs (AMD EPYC).", "r²SCAN+rVV10 rough relaxations of the search, up to eight in turn, in our DFT code, 18 runs (37 atoms): 201 to 2,500 s each on 4 vCPUs (AMD EPYC, AMD EPYC 9755, Intel Xeon).", "relaxations with a learned potential, and not DFT (37 atoms): 10 s on one shared H100.", "relaxations with the learned potential PET-MAD, and not DFT (37 atoms): 75 s on 16 vCPUs (AMD EPYC).", "r²SCAN+rVV10 single point in our DFT code, 5 runs (108 to 109 atoms): 45 to 113 s each on 16 vCPUs (AMD EPYC).", "r²SCAN+rVV10 relaxation in our DFT code, 19 runs (109 atoms): 125 to 482 s each on 16 vCPUs (AMD EPYC, AMD EPYC 9755, Intel Xeon, Intel Xeon 6975P-C).", "HSE06 single point in our DFT code (108 atoms): 14 s on one H200.", "HSE06 relaxation in our DFT code, 4 runs (109 atoms): 14 to 22 s each on one H200.", "HSE06 relaxation in our DFT code (109 atoms): 21 s on one H100.", "HSE06 search for a lower electronic state in our DFT code, 3 runs (109 atoms): 36 to 45 s each on one H200.", "r²SCAN+rVV10 search for a lower electronic state in our DFT code, 3 runs (109 atoms): 195 to 348 s each on 16 vCPUs (AMD EPYC).", "screened hybrid single point in our DFT code (108 atoms): 36 s on one H200.", "screened hybrid single point with a search for a lower electronic state in our DFT code, 3 runs (109 atoms): 44 to 107 s each on one H200.", "rev-vdW-DF2 single point in our DFT code (108 atoms): 47 s on 16 vCPUs (AMD EPYC).", "rev-vdW-DF2 relaxation with a search for a lower electronic state in our DFT code, 3 runs (109 atoms): 103 to 239 s each on 16 vCPUs (AMD EPYC).", "r²SCAN+rVV10 spin–orbit single point in our DFT code (108 atoms): 14 s on one H200.", "r²SCAN+rVV10 spin–orbit single point with a search for a lower electronic state in our DFT code, 3 runs (109 atoms): 14 to 39 s each on one H200.", "HSE06 search for a lower electronic state in our DFT code, in which at least one calculation stopped for want of memory (109 atoms): 3,323 s on 16 vCPUs (AMD EPYC).", "HSE06 search for a lower electronic state in our DFT code (109 atoms): 801 s on 60 vCPUs (Intel Xeon)."]}